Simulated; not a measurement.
{"formula": "Ca4Ir", "space_group": "I4_1/amd", "property": "electric field gradients and quadrupole couplings", "method": {"name": "r²SCAN", "program": "dft", "known_error": "These runs use's own PAW data, which differ from the ground state's."}, "notes": ["The gradients are for atoms at rest. Vzz is the tensor's principal value of largest size. A coupling is the size of eQVzz/h, for the isotope's tabulated quadrupole moment Q (Stone, IAEA, INDC(NDS)-0833, 2021).", "Spin–orbit coupling is left out, which can move the gradients at and beside Ir. In our tests it moved some heavy elements' by next to nothing, and Bi's in Bi₂Se₃ by over half."], "caution": "Some of these results are doubtful; see the notes after them.", "structure": {"origin_choice": 2, "cell": {"a": 9.048, "c": 8.205}, "sites": [["Ca", "16h", 0, 0.0531, 0.1914], ["Ir", "4a", 0, 0.75, 0.125]], "relaxed_in": "r²SCAN", "starting_structure": "a calculated one, made by putting other elements into a structure from the Materials Project or the Crystallography Open Database and relaxing it with the learned potential PET-OMat"}, "values": {"sites": {"Ca": {"Vzz_1e21_V_per_m2": -2.46, "asymmetry": 0.33, "isotope": "43Ca", "quadrupole_coupling_size_MHz": 2.43, "highest_NQR_line_MHz": 0.515}, "Ir": {"Vzz_1e21_V_per_m2": -11.0, "asymmetry": 0.0, "Vzz_axis": "along c", "isotope": "191Ir", "quadrupole_coupling_size_MHz": 217, "highest_NQR_line_MHz": 109}}}, "ground_state": {"method": "r²SCAN", "program": "dft", "energy_above_hull_meV_per_atom": 0, "magnetic_order": null}, "notes_on_the_results": {"notes": ["By Löwdin's projections in the DFT code, Ir's d orbitals hold 8.43 electrons, and dxy + dx²−y² − (dxz + dyz)/2 − dz² is −0.03, with z along the axis of Vzz. These counts move charge from anions to cations, so they compare only between sites with like neighbours, and to about 0.03 electron. A positive imbalance makes Vzz more positive, but uneven p orbitals, which aren't counted, often outweigh it.", "The gradient at Ir is less sure than the known error says.", "At Ca, a coarser mesh of k-points may change the gradient by up to a quarter, or by 0.04 × 10²¹ V/m² where it is small."]}, "run_times": {"this_property": ["r²SCAN single point with electric field gradients (10 atoms, 1,215 k-points): 2.1 min on 4 vCPUs (Intel Xeon).", "r²SCAN single point with electric field gradients on a coarser k-mesh as a check (10 atoms, 576 k-points): 51 s on 4 vCPUs (Intel Xeon).", "r²SCAN single point (10 atoms, 256 k-points): 20 s on 4 vCPUs (Intel Xeon).", "Together these used 13 vCPU-minutes."]}}